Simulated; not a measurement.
{"formula": "MgAs2Se4", "space_group": "R-3m", "property": "Bader charges", "method": {"name": "r²SCAN+rVV10, with Bader's analysis of the density", "program": "our DFT code", "known_error": "In our tests on over 100 crystals, our DFT code's and VASP's mean charges of an element differed by 0.01 e in the median, and by about 0.3 e at most, in perchlorates, where our DFT code's match a calculation with all the electrons."}, "notes": ["Sites are numbered by element in the order of the structure's list, and are given only where an element's atoms differ by 0.05 e or more.", "A Bader charge is not an oxidation state: in a salt it's usually smaller, and in an alloy it also counts how the atoms share the space.", "Our own script averages the atoms' charges, and gives any maximum of the density on a bond between two like atoms of a non-metal or metalloid to those atoms."], "caution": "The crystal's structure or ground state is in some doubt; see the notes after the results.", "structure": {"cell": {"a": 3.814, "c": 37.584}, "sites": [["Mg", "3a", 0, 0, 0], ["As", "6c", 0, 0, 0.4227], ["Se", "6c", 0, 0, 0.1267], ["Se", "6c", 0, 0, 0.2917]], "relaxed_in": "r²SCAN+rVV10", "starting_structure": "a calculated one from the Alexandria database"}, "values": {"mean_charges_e": {"Mg": 1.66, "As": 0.66, "Se": -0.75}, "charges_of_unlike_sites_e": {"Se1": -0.38, "Se2": -1.12}, "mean_basin_volumes_Å3": {"Mg": 6.0, "As": 17.5, "Se": 29.2}}, "ground_state": {"method": "r²SCAN+rVV10", "program": "our DFT code", "energy_above_hull_meV_per_atom": 52, "magnetic_order": "none"}, "repeats": [{"of": "Bader's analysis", "report": ["The program critic2 divided VASP's r²SCAN+rVV10 density of our DFT code's structure among the atoms by Bader's method.", "Bader charges, in e, as each element's mean: Mg +1.62, As +0.67 and Se −0.74.", "Where an element's atoms differ, their charges by site are: Se1 −0.38 and Se2 −1.10."]}], "notes_on_the_results": {"notes": ["The remaining notes are on the crystal's structure and ground state.", "At its size, the gap in r²SCAN+rVV10 is typically 20 to 40% too narrow, by our tests, and can be under half the real one."]}, "run_times": {"this_property": ["Our DFT code, r²SCAN+rVV10 single point with Bader charges (7 atoms, 256 k-points): 15 s on 4 vCPUs (AMD EPYC)."]}}